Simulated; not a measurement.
{"formula": "BeCdSn2P4", "space_group": "I-4", "property": "elastic stiffness", "method": {"name": "r²SCAN, from the stresses under strains of about 1% with the atoms relaxed, at 0 K", "program": "dft", "known_error": "In our tests of r²SCAN on semiconductors and insulators without moments, the bulk modulus was typically 6% from the measured one (167 crystals), and the shear modulus 4%, mostly too high (57)."}, "notes": ["The constants are the independent ones, in Voigt's notation, with x along a and y in the plane of a and b.", "The first three moduli are a polycrystal's, as Hill's means of Reuss's and Voigt's bounds, and they give the sound speeds and the Debye temperature. The hydrostatic bulk modulus is a single crystal's, in the limit of zero pressure. The minimum conductivity is Cahill's estimate of what vibrations alone would carry in the same solid fully disordered, at high temperature, and isn't the crystal's.", "An elastically stable crystal can still have unstable vibrations.", "The values leave out spin–orbit coupling.", "The remaining notes are on the crystal's structure and ground state.", "The gap in r²SCAN is typically 20 to 30% too narrow, by our tests."], "values": {"bulk_modulus_GPa": 71.6, "shear_modulus_GPa": 41.1, "young_modulus_GPa": 104, "poisson_ratio": 0.26, "elastically_stable": true, "elastic_constants_GPa": {"C11": 107, "C12": 52.7, "C13": 53.0, "C33": 113, "C44": 53.0, "C66": 52.9, "C16": 0.1}, "density_g_per_cm3": 4.44, "hydrostatic_bulk_modulus_GPa": 71.6, "bulk_modulus_bounds_GPa": [71.6, 71.6], "shear_modulus_bounds_GPa": [39.2, 43.1], "universal_anisotropy_index": 0.49, "bulk_over_shear_modulus": 1.74, "young_moduli_along_x_y_z_GPa": [73.2, 73.2, 77.9], "linear_compressibilities_along_x_y_z_per_TPa": [4.81, 4.81, 4.34], "longitudinal_sound_speed_km_per_s": 5.33, "transverse_sound_speed_km_per_s": 3.04, "mean_sound_speed_km_per_s": 3.38, "debye_temperature_K": 356, "minimum_lattice_thermal_conductivity_W_per_m_K": 0.8}, "structure": {"cell": {"a": 5.638, "c": 11.347}, "sites": [["Be", "2a", 0, 0, 0], ["Cd", "2c", 0, 0.5, 0.25], ["Sn", "2b", 0, 0, 0.5], ["Sn", "2d", 0, 0.5, 0.75], ["P", "8g", 0.2232, 0.2279, 0.8858]], "relaxed_in": "r²SCAN", "starting_structure": "a calculated one from the Open Quantum Materials Database"}, "ground_state": {"method": "r²SCAN", "program": "dft", "energy_above_hull_meV_per_atom": 28, "magnetic_order": "none"}, "run_times": {"this_property": ["r²SCAN relaxation in a fixed cell for the elastic constants, 4 runs (8 atoms, 5×5×5 k-mesh): from 10 s (4 steps) to 17 s (5 steps) on 16 vCPUs (AMD EPYC), summing to 55 s.", "r²SCAN relaxation in a fixed cell for the elastic constants (8 atoms, 5×5×5 k-mesh, 3 steps): 14 s on 4 vCPUs (AMD EPYC).", "Together these used 16 vCPU-minutes."]}}